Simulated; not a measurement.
{"formula": "RbSrSiO3(OH)", "space_group": "P2_1", "property": "Bader charges", "method": {"name": "r²SCAN, with Bader's analysis of the density", "program": "our DFT code", "known_error": "In our tests on over 100 crystals, our DFT code's and VASP's mean charges of an element differed by 0.01 e in the median, and by about 0.3 e at most, in perchlorates, where our DFT code's match a calculation with all the electrons."}, "notes": ["Sites are numbered by element in the order of the structure's list, and are given only where an element's atoms differ by 0.05 e or more.", "A Bader charge is not an oxidation state: in a salt it's usually smaller, and in an alloy it also counts how the atoms share the space.", "Our own script averages the atoms' charges, and gives any maximum of the density on a bond between two like atoms of a non-metal or metalloid to those atoms.", "The remaining notes are on the crystal's structure and ground state.", "The gap in r²SCAN is typically 20 to 30% too narrow, by our tests."], "structure": {"cell": {"a": 5.785, "b": 7.822, "c": 5.822, "beta": 118.87}, "sites": [["Rb", "2a", 0.1416, 0, 0.2829], ["Sr", "2a", 0.4886, 0.2559, 0.9931], ["H", "2a", 0.0081, 0.2758, 0.4576], ["Si", "2a", 0.1865, 0.5154, 0.3746], ["O", "2a", 0.0095, 0.8374, 0.7016], ["O", "2a", 0.0264, 0.1709, 0.7141], ["O", "2a", 0.3515, 0.508, 0.2155], ["O", "2a", 0.373, 0.5105, 0.6912]], "relaxed_in": "r²SCAN", "starting_structure": "a calculated one from the Materials Project"}, "values": {"mean_charges_e": {"Rb": 0.84, "Sr": 1.67, "H": 0.62, "Si": 3.29, "O": -1.6}, "charges_of_unlike_sites_e": {"O1": -1.52, "O2": -1.61, "O3": -1.64, "O4": -1.64}, "mean_basin_volumes_Å3": {"Rb": 23.2, "Sr": 18.2, "H": 1.4, "Si": 3.0, "O": 17.4}}, "ground_state": {"method": "r²SCAN", "program": "our DFT code", "energy_above_hull_meV_per_atom": 24, "magnetic_order": "none"}, "run_times": {"this_property": ["Our DFT code, r²SCAN single point with Bader charges (16 atoms, 192 k-points): 16 s on 16 vCPUs (Intel Xeon)."]}}